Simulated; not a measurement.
{"formula": "K4NaMn3Br12", "space_group": "Im-3m", "property": "magnetocrystalline anisotropy and orbital moments", "method": {"name": "r²SCAN with spin–orbit coupling, by second variation with a local stand-in for r²SCAN's exchange–correlation kernel in the spins' response", "program": "dft", "known_error": "On 20 ferromagnetic metals in our tests, given their measured structures and orders, it had the measured easy direction for 15 and the anisotropy constant within a factor of two for 10, but another order can reverse its sign."}, "notes": ["The finest k-mesh has 64 points, with 317 empty bands and a smearing of 0.1 eV.", "By its cubic symmetry the crystal has no anisotropy of second order.", "An element's sites are numbered as they come in the structure.", "The remaining notes are on the crystal's structure and ground state.", "r²SCAN+U+rVV10 can choose the wrong magnetic order, or give one to a crystal that really has none."], "caution": "The crystal's structure or ground state is in some doubt; see the notes after the results.", "structure": {"cell": {"a": 10.633}, "sites": [["K", "8c", 0.25, 0.25, 0.25], ["Na", "2a", 0, 0, 0], ["Mn", "6b", 0, 0.5, 0.5], ["Br", "12d", 0.25, 0, 0.5], ["Br", "12e", 0.2618, 0, 0]], "relaxed_in": "r²SCAN+U+rVV10 (U = 1.7 eV on Mn)", "starting_structure": "a calculated one from the Alexandria database"}, "values": {"anisotropy_constant_MJ_per_m3": null}, "ground_state": {"method": "r²SCAN+U+rVV10", "program": "dft", "energy_above_hull_meV_per_atom": 64, "magnetic_order": "ferromagnetic"}, "notes_on_the_results": {"notes": ["None of the figures below is given as a value, since it is an oxide or a halide that comes out as a metal, which is often false and then spoils the anisotropy.", "Spin–orbit coupling is added to the collinear state by second variation. In r²SCAN the spin moments within atomic spheres are Mn 4.27 μB. This calculation leaves out the U, so its moments and gap differ from the ground state's. The net spin moment gives μ₀M = 0.27 T.", "Orbital moments within atomic spheres, in second variation, with the spins along a, and positive where parallel to the atom's spin: Mn 0.012; Br1 −0.002 μB.", "The remaining notes are on the crystal's structure and ground state.", "The ground state's Fermi level lies about 0.3 eV below a gap of about 3.0 eV, with 1 hole between them for every 20 atoms. A functional without exact exchange, or a high symmetry, can spread out a carrier that the real crystal traps.", "The crystal comes out as a metal with its U, which suits insulators: a U favours moments, and an order of charges or orbitals that would open a gap can be missed."]}, "run_times": {"this_property": ["r²SCAN single point with force-theorem magnetic anisotropy (20 atoms, 4×4×4 k-mesh, spin-polarised): 79 s on 16 vCPUs (Intel Xeon)."]}}